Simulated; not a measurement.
{"film": "amorphous Ga₂O₃", "defect": "one added H", "method": "Plane-wave PAW DFT in VASP 6.6.1, with the potentials In_d, Ga_d_GW, Zn, O and H, at 450 eV, in a periodic amorphous cell of about 72 metal atoms, made self-consistent at the one k-point (¼, ¼, ¼). Each run begins with a rough one in PBEsol, which in a charged cell gives a BRMIX warning, as it starts from neutral atoms. Every run is a single point at a structure that r²SCAN relaxed in our DFT code, in a cell that a learned potential had quenched. A defect's structure is a minimum from a search about one site. It needn't be the lowest there, nor its charge the stable one. The cell has one defect for about 100 O, and a uniform background cancels any charge. Its O are matched to the perfect film's by the least movement, which also names any vacant site, and a distance from the defect is from the nearest of that site and its H. The O K edge is the absorption of X-rays by one O's 1s electron, in the dipole approximation, as the mean of three polarisations. The cell is made self-consistent, without spin, with a whole 1s electron or half of one taken from that O and from the cell, in the meta-GGA r²SCAN or LAK. With that density held, the empty levels are found at four special k-points. A line's energy is its level, plus the cost in total energy of the whole hole in the same functional, plus one constant for each method, which puts crystalline ZnO's highest peak at 537.6 eV, the median of seven published spectra, which span 1.1 eV. Lines are Gaussians, 1 eV wide at half height, and there are no vibrations or excitations of a second electron. Everything is for 528 to 548 eV. The edge is where the cross-section first reaches 0.25 Mb, the mean energy is weighted by it, and a peak is a maximum that stands out by 3% of the highest. An initial-state shift is the depth of r²SCAN's 1s level with no hole, less the mean in the perfect cell. For that, the levels of the half of the atoms that lie furthest from the defect are aligned with the perfect cell's. The O is the hydroxyl's, or at a vacancy the one within 4 Å whose level the vacancy changes most, up or down. It's compared with the O at the same site of the perfect film. A film's spectrum would be the mean over all its O. The initial-state shifts aren't corrected for the charged defect's periodic images or background. In, Ga and Zn count as bonded to O within 2.65, 2.35 and 2.5 Å, and to H within 2.45, 2.2 and 2.25, and H to O within 1.3.", "film's_making": "The film is modelled by 8 cubic, periodic and stoichiometric cells of 180 atoms, with no surface and no hydrogen of their own. A learned potential cooled each from a melt, at 10 K/ps from 1,900 to 700 K, at no pressure. r²SCAN relaxed the cells to zero pressure, though a cube keeps a shear stress of about 1 GPa, and aged them: it put a vacancy (neutral, and +2) or a proton at each O, or a hydride beside each metal atom, relaxed, undid that and relaxed again, and kept any form that was over 0.04 eV lower with no O–O or metal–metal bond. A wider search can still find lower ones. A sputtered or ALD film isn't made so, and its structure may differ.", "known_errors": "At three sites in r²SCAN with a whole hole, a 3×3×3 mesh in place of the four k-points changed the cross-section by 1% on average, and moved the edge and peaks by at most 0.1 eV, though a faint peak can come or go. No larger cell was tried, and no second code has repeated a spectrum.", "lab_check": "Six measured peaks of crystalline β-Ga₂O₃, In₂O₃ and Mg(OH)₂ were compared with our nearest ones. On the scale that we had fixed beforehand, from the highest peaks of ZnO and MgO, r²SCAN's with a whole hole were 1.0 eV off on average, or 30% of the peaks' spacing, which misses our bar of 15%. That matched different peaks of MgO, so after seeing the spectra we set the scale here on ZnO alone. On it the miss is 0.5 eV (15%) with a whole hole in either functional, which is no fresh test. Half a hole does as well on the oxides, but gives no separate first peak in the hydroxide. The heights weren't checked, and we found no measured spectrum of a film like these or of a defect.", "series": "O K edges: added H atoms in amorphous Ga₂O₃", "cell": {"name": "cell 7, site 75", "atoms_with_no_defect": "Ga72 O108", "side_Å": 12.8, "film's_density_g/cm³": 5.26}, "charge": "+1", "hydrogen_is": "a hydroxyl", "atoms_within_4_Å_of_the_defect_or_described_below,_by_their_numbers_in_this_cell,_xyz_in_Å": "H 180: 0.00 0.00 0.00; O 96: 0.87 -0.37 -0.27; O 78: -1.74 -0.12 0.51; Ga 47: 1.43 0.14 -1.98; Ga 36: 0.88 -2.31 0.13; O 177: -1.29 2.02 -1.31; Ga 52: -1.94 -1.94 -0.52; O 99: -0.30 -2.52 -1.23; O 132: 1.42 2.02 -1.73; O 75: 1.14 -1.97 1.98; Ga 8: -2.79 0.85 -0.81; Ga 29: -2.04 0.49 2.23; O 178: 0.49 3.06 0.98; Ga 6: 0.10 3.15 -0.83; O 129: -0.63 0.39 3.41; O 130: 0.44 -0.54 -3.45; Ga 33: 0.56 -0.99 3.38; O 127: -3.12 -0.95 -1.52; O 141: -2.23 -2.60 1.26; O 140: 3.63 1.04 -0.36; O 156: 2.66 -2.72 -0.02; O 176: 3.02 -0.77 -2.21; O 92: -2.23 2.34 2.17", "about_this_form": ["The film doesn't go back once this defect is undone, so its changes include a lasting rearrangement."], "O": "atom 96", "is": "a hydroxyl's O", "neighbours_(and_how_many_O_each_metal_has)": "Ga at 1.87 Å (4 O), Ga at 1.98 Å (5 O); H at 0.983 Å", "from_the_defect_Å": 0.98, "in_the_perfect_film": "Ga at 1.86 Å (4 O), Ga at 1.89 Å (5 O), Ga at 1.92 Å (4 O)", "moved_from_there_Å": 1.29, "initial-state_shift_in_r²SCAN_eV": 0.55, "of_which_the_change_from_the_perfect_film_eV": 0.1, "absorption_in_the_perfect_film": {"cross-section_in_Mb_at_every_0.5_eV_from_528_eV": {"r²SCAN, whole hole": "0.00 0.00 0.00 0.00 0.00 0.00 0.00 0.00 0.03 0.08 0.26 0.60 1.03 1.21 1.16 1.15 1.15 1.12 0.97 0.78 0.70 0.70 0.63 0.56 0.54 0.56 0.61 0.56 0.44 0.35 0.30 0.29 0.29 0.31 0.31 0.28 0.29 0.34 0.35 0.34 0.36", "r²SCAN, half a hole": "0.00 0.00 0.00 0.00 0.00 0.00 0.00 0.01 0.04 0.10 0.20 0.40 0.66 0.80 0.97 1.12 1.22 1.38 1.38 1.15 1.03 0.94 0.80 0.71 0.69 0.76 0.80 0.74 0.62 0.49 0.42 0.38 0.37 0.38 0.36 0.33 0.37 0.39 0.38 0.39 0.42", "LAK, whole hole": "0.00 0.00 0.00 0.00 0.00 0.00 0.00 0.00 0.02 0.09 0.28 0.62 1.04 1.20 1.15 1.17 1.13 1.07 0.92 0.74 0.67 0.67 0.61 0.54 0.52 0.53 0.57 0.53 0.42 0.33 0.30 0.28 0.29 0.30 0.31 0.29 0.30 0.34 0.35 0.34 0.36"}, "peaks_in_eV_(and_Mb)": {"r²SCAN, whole hole": "534.5 (1.21), 541.0 (0.62)", "r²SCAN, half a hole": "536.7 (1.42), 540.9 (0.81)", "LAK, whole hole": "534.4 (1.20), 541.0 (0.58)"}, "edge_eV": {"r²SCAN, whole hole": 532.98, "r²SCAN, half a hole": 533.16, "LAK, whole hole": 532.95}, "mean_energy_eV": {"r²SCAN, whole hole": 538.62, "r²SCAN, half a hole": 539.12, "LAK, whole hole": 538.59}}, "absorption_with_the_defect": {"cross-section_in_Mb_at_every_0.5_eV_from_528_eV": {"r²SCAN, whole hole": "0.00 0.00 0.00 0.00 0.00 0.00 0.00 0.00 0.00 0.01 0.05 0.15 0.32 0.55 0.72 0.73 0.74 0.80 0.93 1.08 1.25 1.31 1.06 0.92 1.10 1.29 1.11 0.69 0.49 0.45 0.46 0.47 0.48 0.48 0.44 0.39 0.34 0.32 0.36 0.38 0.35", "r²SCAN, half a hole": "0.00 0.00 0.00 0.00 0.00 0.00 0.00 0.00 0.00 0.02 0.06 0.14 0.25 0.41 0.54 0.62 0.61 0.54 0.55 0.59 0.73 1.03 1.12 1.02 1.16 1.60 1.73 1.34 0.99 0.84 0.73 0.66 0.65 0.61 0.56 0.49 0.44 0.47 0.49 0.48 0.43", "LAK, whole hole": "0.00 0.00 0.00 0.00 0.00 0.00 0.00 0.00 0.00 0.01 0.05 0.13 0.30 0.52 0.72 0.77 0.83 0.88 0.91 0.99 1.15 1.25 1.06 0.90 1.00 1.18 1.11 0.74 0.51 0.45 0.46 0.47 0.46 0.47 0.43 0.39 0.33 0.32 0.35 0.38 0.35"}, "peaks_in_eV_(and_Mb)": {"r²SCAN, whole hole": "538.3 (1.32), 540.5 (1.30), 544.3 (0.49)", "r²SCAN, half a hole": "535.7 (0.63), 538.8 (1.12), 540.8 (1.76), 547.0 (0.49)", "LAK, whole hole": "538.4 (1.25), 540.6 (1.21)"}, "edge_eV": {"r²SCAN, whole hole": 533.82, "r²SCAN, half a hole": 534.01, "LAK, whole hole": 533.87}, "mean_energy_eV": {"r²SCAN, whole hole": 539.85, "r²SCAN, half a hole": 540.73, "LAK, whole hole": 539.85}}, "change_from_the_perfect_film_eV": {"edge": {"r²SCAN, whole hole": 0.84, "r²SCAN, half a hole": 0.85, "LAK, whole hole": 0.93}, "mean energy": {"r²SCAN, whole hole": 1.23, "r²SCAN, half a hole": 1.61, "LAK, whole hole": 1.26}}, "run_times": ["r²SCAN ground state, with core levels and field gradients, in VASP, 2 runs (180 to 181 atoms): 631 to 1,113 s each on 16 vCPUs (AMD EPYC).", "r²SCAN single point with a core hole, and its absorption at that density, in VASP, 2 runs (180 to 181 atoms): 2,264 to 2,595 s each on 16 vCPUs (AMD EPYC).", "r²SCAN single point with half a core hole, and its absorption at that density, in VASP, 2 runs (180 to 181 atoms): 1,431 to 1,986 s each on 16 vCPUs (AMD EPYC, Intel Xeon).", "LAK single point with a core hole, and its absorption at that density, in VASP, 2 runs (180 to 181 atoms): 2,639 to 2,667 s each on 16 vCPUs (AMD EPYC).", "LAK ground state, with core levels and field gradients, in VASP, 2 runs (180 to 181 atoms): 530 to 663 s each on 16 vCPUs (AMD EPYC, Intel Xeon)."]}